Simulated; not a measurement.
{"film": "amorphous In–Ga oxide (In:Ga = 3:1)", "defect": "an added water molecule", "series": "Water molecules in amorphous In–Ga oxide (In:Ga = 3:1), from site to site", "method": "Plane-wave PAW DFT in our DFT code, at the one k-point (¼, ¼, ¼) and at the film's own fixed lattice. r²SCAN found the structures, with the middle of a smooth cutoff at 330 eV in the searches and then at 540 eV. HSE06, DD-PBE0 and HISS are single points at those structures, at 510 eV. DD-PBE0 has 1/ε∞ = 0.255 of exact exchange, by the film's calculated ε∞, and HISS is a double range-separated hybrid. An even number of electrons was relaxed without spin, and then tested for a lower magnetic state in r²SCAN, but not in the hybrids. \"HSE06, relaxed\" is no single point, but has each structure converged again in HSE06. At each charge DFT relaxed starting structures about the site. Where a first round of those gave a form of the wanted sort, with an even number of electrons, a learned potential proposed more. The lowest form of that sort was taken, which needn't be the lowest in the cell. Where hops were searched, it then settled, step by step, into any lower minimum that it reaches with its charge kept, either over less than 0.2 eV or, if that minimum is no hop away, by a way no higher than its lowest hop. The film wasn't annealed about it. Only the neutral molecule was searched, whole or split into two hydroxyls. For those, each H in turn was also tried on every O within 6 Å of the chosen one, so they needn't be neighbours. The first starts lay within about 3.5 Å of the chosen O, and were followed wherever they relaxed to. No dispersion correction was added, which would lower a molecule's energy in the film. Its turning and rattling are treated as harmonic vibrations, which is crude in a wide void. A formation energy counts from the free molecule at rest. The edges are from a 2×2×2 mesh through Γ. Electrons that spread over more than a quarter of the atoms are the band's, and give no value. Atoms' charges and spins, lengths and harmonic wavenumbers are r²SCAN's, the last with all but the defect's own atoms held. A free energy adds the ideal gases, those atoms' modes and an O₂'s spin states, less the chosen O's three modes for each O of the film that those atoms include or replace, and no other change in the film's vibrations or edges. To see whether the glass itself had relaxed, each of r²SCAN's forms was undone and relaxed, which can miss a gain. A form one hop away wasn't, and may include one. It's the end of a hop that was recorded, and others may end lower. In, Ga and Zn count as bonded to O, F or N within 2.65, 2.35 and 2.5 Å, and to Cl within 0.35 more. Two anions are bonded within 2.1 Å, or 2.3 with Cl. A metal's count of O leaves out an added O₂. Its bond to O is broken or made if it passes that length by 0.15 Å on both sides. Coordinates are in Å from the middle of the defect's anions, or from the O that has most of a lone hole, as are a form's distances to the chosen site and to other forms. The film's change leaves out any atom that is added or taken out, with its bonds.", "film's_making": "The film is modelled by 8 cubic, periodic and stoichiometric cells of 180 atoms, with no surface and no hydrogen of their own. A learned potential cooled each from a melt, at 10 K/ps from 1,900 to 700 K, at no pressure. r²SCAN relaxed the cells to zero pressure, though a cube keeps a shear stress of about 1 GPa, and aged them: it put a vacancy (neutral, and +2) or a proton at each O, or a hydride beside each metal atom, relaxed, undid that and relaxed again, and kept any form that was over 0.04 eV lower with no O–O or metal–metal bond. A wider search can still find lower ones. A sputtered or ALD film isn't made so, and its structure may differ.", "known_errors": "At 30 sites of ten such defects in three compositions, r²SCAN's search was repeated with up to twice the starts and other random shakes. Of their 55 forms, 51 kept their energy within 0.05 eV. The other four differed by 0.3 to 0.5 eV (20 to 35% of r²SCAN's mean gap), two each way, so a search can miss a lower form. In cells four times as large, relaxed again in r²SCAN at the lower cutoff and with no new search, 55 formation energies moved by 0.13 eV, and 39 levels by 0.12 (root mean squares; both about 9% of that gap). Those of charged added O, of two holes and of two trapped electrons moved by up to 0.5. At the same structures, 16 r²SCAN levels differed in VASP by 0.04 eV, and 47 formation energies by 0.08 (root mean squares; 3 and 6% of that gap).", "lab_check": "No energy or level of this defect in an amorphous film was compared with a measurement, so those and their trends with composition are unchecked. In crystals, the enthalpies of making Zn(OH)₂, GaOOH and In(OH)₃ from their metals' oxides and water vapour were compared with measured ones, at 298 K and with r²SCAN's harmonic modes. HSE06's were 20% off (0.14 eV for each H₂O; a root mean square), within our bar of 0.2 eV, DD-PBE0's 19%, HISS's 18% and r²SCAN's 6%. HSE06's changes between metals were off by 97% of the measured changes (0.2 eV), which misses our bar of 50%, mostly as it binds GaOOH's water too weakly. The other hybrids' were about as far off, and r²SCAN's by 25%.", "cell": {"atoms": "In54 Ga18 O108", "side_Å": 13.28, "film's_density_g/cm³": 6.51}, "site": "cell 6, site 107, an O that was chosen beside its cell's widest void", "cell's_gap_eV": {"r²SCAN": 1.39, "HSE06": 2.37, "DD-PBE0": 3.1, "HISS": 3.29, "HSE06, relaxed": 2.41}, "charges": [{"charge": "0", "starting_structures": "179", "it_is": "two hydroxyls", "its_anions": [{"atom": "O", "its_metals_(and_how_many_O_each_has)": "Ga at 1.94 Å (6 O), In at 2.18 Å (6 O)", "Bader_charge_e": -1.3}, {"atom": "O", "its_metals_(and_how_many_O_each_has)": "In at 2.21 Å (6 O), In at 2.23 Å (6 O)", "Bader_charge_e": -1.26}], "hydrogen": [{"nearest_O_Å": 0.994, "next_O_Å": 1.58, "between_those_O_Å": 2.57, "nearest_O's_metals": "Ga at 1.94 Å (6 O), In at 2.18 Å (6 O)", "other_H_Å": 2.078, "Bader_charge_e": 0.61}, {"nearest_O_Å": 0.966, "next_O_Å": 2.19, "between_those_O_Å": 3.12, "nearest_O's_metals": "In at 2.21 Å (6 O), In at 2.23 Å (6 O)", "other_H_Å": 2.078, "Bader_charge_e": 0.57}], "from_the_chosen_site_Å": 2.61, "film's_change": {"furthest_move": "O by 0.82 Å", "move_over_0.5_Å": "1 O", "bonds_broken": "2 In–O", "bonds_made": "2 In–O"}, "atoms_within_3.5_Å_xyz": "H -0.24 0.16 0.08; O -0.97 0.65 0.53; O 0.97 -0.65 -0.53; H 1.52 -0.02 -1.02; Ga -2.47 0.31 -0.66; In 0.31 2.27 1.22; In 1.97 -1.05 1.40; O -1.29 -0.06 -2.31; O 0.95 0.52 2.42; In -0.32 -1.94 -1.82; O -2.17 -1.68 -0.49; In -1.41 -2.27 1.32; O 0.34 -3.13 -0.20; O 2.04 2.45 0.05; O 0.29 -2.10 2.58", "its_own_atoms'_wavenumbers_cm⁻¹": [3721, 3084, 1304, 949, 824, 572, 529, 424, 394, 312, 254, 186], "formation_energy_eV": {"r²SCAN": -1.27, "HSE06": -1.02, "DD-PBE0": -1.05, "HISS": -1.31, "HSE06, relaxed": -1.03}, "to_add_for_a_free_energy_eV": {"against": "0.01 bar of H₂O", "100 °C": 0.84}, "lowest_form_of_the_other_sort": {"it_is": "a whole molecule", "its_anions": [{"atom": "O", "its_metals_(and_how_many_O_each_has)": "In at 2.17 Å (6 O)", "Bader_charge_e": -1.29}], "hydrogen": [{"nearest_O_Å": 1.048, "next_O_Å": 1.42, "between_those_O_Å": 2.46, "nearest_O's_metals": "In at 2.17 Å (6 O)", "other_H_Å": 1.696, "Bader_charge_e": 0.65}, {"nearest_O_Å": 0.989, "next_O_Å": 1.62, "between_those_O_Å": 2.6, "nearest_O's_metals": "In at 2.17 Å (6 O)", "other_H_Å": 1.696, "Bader_charge_e": 0.61}], "from_the_chosen_site_Å": 3.52, "film's_change": {"furthest_move": "O by 0.88 Å", "move_over_0.5_Å": "2 O"}, "atoms_within_3.5_Å_xyz": "O 0.00 0.00 0.00; H 0.13 0.92 0.33; H -1.01 -0.22 -0.19; In 0.72 -1.08 1.74; O -2.33 -0.73 -0.21; O 0.15 2.48 0.77; O 2.49 -0.57 0.60; O 1.08 -0.55 -2.44; Ga 2.43 -0.56 -1.19; Ga -0.80 2.58 -0.83; O -0.69 0.14 2.84; O -0.62 -2.70 1.18; O -1.78 1.62 -1.98; Ga -0.72 2.06 2.40; Ga -2.02 -2.67 -0.12; O -2.44 1.70 1.74; In -2.89 -0.37 1.84", "its_own_atoms'_wavenumbers_cm⁻¹": [3146, 2202, 1575, 1207, 1044, 814, 421, 292, 273], "formation_energy_eV": {"r²SCAN": -0.3, "HSE06": -0.01, "DD-PBE0": -0.03, "HISS": -0.16, "HSE06, relaxed": -0.01}, "to_add_for_a_free_energy_eV": {"against": "0.01 bar of H₂O", "100 °C": 0.84}}}], "two_hydroxyls_over_the_whole_molecule_eV": {"r²SCAN": -0.97, "HSE06": -1.0, "DD-PBE0": -1.01, "HISS": -1.15, "HSE06, relaxed": -1.02}, "note_on_the_runs": "A run of rough relaxations has up to four, with the time of all and the steps of the longest.", "run_times": ["rough r²SCAN relaxations of a search, in our DFT code, 48 runs (180 to 183 atoms): 333 to 2,916 s each on 4 vCPUs (AMD EPYC, Intel Xeon).", "relaxations with a learned potential, and not DFT (183 atoms): 10 s on one shared H100.", "r²SCAN relaxation and single point, in our DFT code, 3 runs (180 to 183 atoms): 236 to 316 s each on 8 vCPUs (AMD EPYC).", "single points in HSE06, DD-PBE0, HISS, with the search for lower states, in our DFT code, 2 runs (183 atoms): 43 to 61 s each on one H100.", "HSE06 relaxation and single point, in our DFT code, 2 runs (183 atoms): 26 to 40 s each on one H100.", "r²SCAN force constants by finite differences, in our DFT code, 3 runs (180 to 183 atoms): 671 to 1,840 s each on 8 vCPUs (AMD EPYC, Intel Xeon).", "the molecule H₂O in each method, with its modes, in our DFT code (3 atoms): 270 s on 8 vCPUs (AMD EPYC).", "rough r²SCAN relaxations of a search, in our DFT code (180 atoms): 71 s on 8 vCPUs (AMD EPYC).", "single points in HSE06, DD-PBE0, HISS, with the search for lower states, in our DFT code (180 atoms): 37 s on one H200.", "HSE06 relaxation and single point, in our DFT code (180 atoms): 20 s on one H200.", "single points in r²SCAN, HSE06, DD-PBE0, HISS, with the search for lower states, in our DFT code (180 atoms): 144 s on one H200.", "single points in HSE06, with the search for lower states, in our DFT code (180 atoms): 40 s on one H200."]}